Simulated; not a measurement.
{"formula": "Ca2AgF6", "space_group": "P4_2/mnm", "property": "relaxed structure and formation energy", "method": {"name": "r²SCAN", "program": "dft", "known_error": "On oxides and halides in our tests, it missed measured formation enthalpies by 0.07 eV per atom and volumes by 1% on average. Its competing phases and elements may have used any of our builds. Put on one zero, their energies agreed within 0.13 meV per atom in nine of ten, but about one magnetic run in fifty ended in another state."}, "notes": ["A learned potential took the relaxation's first steps, and DFT finished it. No distortion of lower symmetry was looked for, except any that an order of spins or orbitals brings, so the crystal may be unstable against one.", "The hull is built from a list of measured and predicted phases of these elements, in the same method. Most of those were relaxed by a learned potential and then loosely by DFT, which in a few left the potential's cell as it was.", "In our tests the cohesive energies of 22 transition metals missed by 0.4 eV per atom on average, and a compound carries its elements' errors in proportion.", "A label such as F1 counts that element's sites, in the structure's order.", "The formation energy is relative to fcc Ag, fcc Ca and F₂ molecules.", "Our list of phases has no other structure of this formula, so none was compared.", "Its gap is called direct or indirect in the zone of the magnetic cell, which is twice as large as the crystal's primitive cell and folds its bands.", "r²SCAN can choose the wrong magnetic order, or give one to a crystal that really has none."], "caution": "Some of these results are doubtful; see the notes after them.", "values": {"formation_energy_eV_per_atom": -3.178, "energy_above_hull_meV_per_atom": 102, "cohesive_energy_eV_per_atom": 4.55, "band_gap_eV": 0.87, "gap_is_direct": true, "least_direct_gap_eV": 0.87, "density_g_per_cm3": 3.62, "volume_Å3_per_atom": 15.41, "magnetic_order": "antiferromagnetic", "kind_of_order_is_decided_in_this_method": true, "net_moment_μB_per_formula_unit": 0.0, "dimensions_of_bonding": 3, "is_polar": false, "nearest_neighbours_Å": {"Ag–F": 2.1, "Ca–F": 2.2}, "neighbours": {"Ag": "6 F (2 at 2.10 and 4 at 2.30 Å) [AgF₆ octahedron, angles 73 to 107°]", "Ca": "6 F (2 at 2.20, 2 at 2.24 and 2 at 2.34 Å) [CaF₆ octahedron, angles 75 to 104°]", "F1": "1 Ag at 2.10 Å and 2 Ca at 2.34 Å", "F2": "2 Ca at 2.20 and 2.24 Å and 1 Ag at 2.30 Å"}, "shortest_distances_of_other_pairs_Å": {"Ag–Ca": 3.63, "Ca–Ca": 3.64}, "lowest_mixture_of_other_formulas": [{"formula": "CaAgF4", "space_group": "I4/mcm", "share_of_atoms": 0.667, "formation_energy_eV_per_atom": -2.798, "structure_is_by_analogy": true}, {"formula": "CaF2", "space_group": "Fm-3m", "share_of_atoms": 0.333, "formation_energy_eV_per_atom": -4.245, "structure_is_from": "the Materials Project"}], "energy_above_that_mixture_meV_per_atom": 102}, "structure": {"cell": {"a": 5.044, "c": 10.899}, "sites": [["Ag", "2a", 0, 0, 0], ["Ca", "4e", 0, 0, 0.3328], ["F", "4f", 0.2944, 0.2944, 0], ["F", "8j", 0.3087, 0.3087, 0.3303]], "relaxed_in": "r²SCAN", "before_relaxation": {"source": "a calculated one from the Alexandria database", "space_group": "P4_2/mnm", "cell": {"a": 5.132, "c": 11.009}, "sites": [["Ag", "2a", 0, 0, 0], ["Ca", "4e", 0, 0, 0.3321], ["F", "4f", 0.2959, 0.2959, 0], ["F", "8j", 0.3073, 0.3073, 0.3295]]}}, "notes_on_the_results": {"notes": ["Through its 6 F, Ag shares edges with 2 Ca, and corners with 8 Ca. Through its 6 F, Ca shares edges with 1 Ag and 1 Ca, and corners with 4 Ag and 4 Ca (Ca–F–Ca 128°).", "Without a U, the gap in r²SCAN of a compound with moments on an open d shell can be several times too narrow."]}, "run_times": {"relaxation_and_ground_state": ["The learned potential PET-MAD, first guess at the structure, which DFT may not use (18 atoms): 15 s on 4 vCPUs (AMD EPYC).", "r²SCAN single point, 5 runs (18 atoms): from 8 s (75 k-points, spin-polarised) to 20 s (144 k-points, spin-polarised) on 4 vCPUs (AMD EPYC), summing to 62 s.", "r²SCAN single point, 5 runs (spin-polarised): from 13 s (36 atoms, 32 k-points, light settings) to 30 s (36 atoms, 72 k-points) on 16 vCPUs (AMD EPYC), summing to 84 s.", "r²SCAN relaxation (18 atoms, 64 k-points, spin-polarised, 6 steps): 14 s on 16 vCPUs (AMD EPYC).", "r²SCAN single point with band energies, 2 runs (36 atoms, 72 k-points, spin-polarised): 90 s (bands at 45 k-points) and 2.1 min (bands at 76 k-points) on 16 vCPUs (AMD EPYC).", "Together these used 89 vCPU-minutes."]}}